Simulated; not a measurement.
{"material": "amorphous In₆₃Zn₂₂Hf₈Sn₇ oxide", "family": "amorphous oxide semiconductors", "design": {"base": "In", "second": "Hf", "second_percent": 8, "third": "Sn", "third_percent": 7, "fourth": "Zn", "fourth_percent": 22}, "nominal_atomic_percent": {"Hf": 3.25, "In": 25.56, "O": 59.43, "Sn": 2.84, "Zn": 8.92}, "method": "One cell of this glass, which learned potentials quenched from the melt and DFT then relaxed. One cell's values scatter about the glass's. Springs kept the hot anions from pairing. So fast a quench leaves more disorder than a real glass has, and the composition may really crystallise or unmix. VASP then calculated the cells in r²SCAN+rVV10 at one k-point, without spin. A cell counts as relaxed if no force is over 0.15 eV/Å. A learned potential proposes how the ions follow a strain or a field, and directions in which it slides are pinned. That can leave one cell's modulus a fifth too high. The moduli are Voigt's averages, an upper bound. Neighbours are counted within 1.32 times the cation's usual distance to its three nearest anions, and their means are over the cations. The mean bond length averages each kind of bond's median. The formation energy is from the elements' crystals and molecules, whose runs had their own cutoff and k-meshes, with no correction. The electrons' responses are plain r²SCAN's. ε∞ is from our DFT code, by perturbation theory on a 3×3×3 mesh, with the cells as VASP had relaxed them. The ions' part of κ is VASP's, with Born charges from a finite field at one k-point. The spectrum is VASP's, of independent electrons on a 3×3×3 mesh, with the empty bands raised by HSE06's shift. Tauc's line is fitted where α is 30,000 to 200,000 per cm, and no gap is given where it ends well below the cells' lowest transitions. The index is at 633 nm, from our DFT code's ε∞, with that spectrum's dispersion.", "check_against_measurements": {"summary": "Against measurements on dense films and bulk glasses of oxides and oxynitrides, this method's mean error, and its root-mean-square error in a change, were: density 1% low and 5% (45 cases); Young's modulus 18% low and 21% (29 cases); index 1% high and 3% (34 cases); dielectric constant κ 3% low and 37% (76 cases); Tauc gap 13% low and 23% (31 cases, and 1 with no value). Over amorphous materials of all sorts, they were 1% high and 2% for 50 bond lengths, and 1% high and 13% for 53 coordination numbers. No formation energy or thermal conductivity was compared. Those cases had ε∞ from VASP's finite field at one k-point, so the index and κ with our DFT code's ε∞ haven't been compared with measurements.", "properties": {"density": {"bar": "met", "least_change_taken_as_resolved": "12%"}, "Young's modulus": {"bar": "missed, with an error in a change of 21% (23% among films), against a bar of 11% and 64% for predicting no change", "least_change_taken_as_resolved": "26%"}, "refractive index": {"bar": "missed, with an error in a change of 4.1% among films, against a bar of 3.5% and 19% for predicting no change", "least_change_taken_as_resolved": "7%"}, "dielectric constant κ": {"bar": "missed, with an error in a change of 37% (45% among films), against a bar of 15% and 90% for predicting no change", "least_change_taken_as_resolved": "57%"}, "mean bond length": {"bar": "missed, with an error in a change of 2.7% among films, against a bar of 2% and 22% for predicting no change", "least_change_taken_as_resolved": "4%"}, "mean coordination number": {"bar": "missed, with an error in a change of 13% (15% among films), against a bar of 10% and 69% for predicting no change", "least_change_taken_as_resolved": "17%"}}}, "atoms_in_the_cell": {"Hf": 3, "In": 26, "O": 60, "Sn": 3, "Zn": 9}, "density_g_per_cm3": 6.768, "youngs_modulus_gpa": 94.457, "mean_coordination": 5.293, "mean_bond_length_angstrom": 2.118, "formation_energy_ev_per_atom": -1.883, "static_dielectric_constant": 15.176, "refractive_index": 2.149, "bulk_modulus_gpa": 104.287, "shear_modulus_gpa": 35.009, "electronic_dielectric_constant": 4.366, "hse06_gap_between_levels_at_gamma_ev": 1.971, "failures": [], "structure_from_the_learned_potential": {"cubic_cell_side_angstrom": 11.033, "positions_angstrom": {"Hf": [[3.452, 7.918, 1.806], [6.026, 1.402, 1.862], [7.295, 6.144, 5.092]], "In": [[9.489, 7.19, 3.058], [6.068, 7.052, 9.692], [2.75, 3.951, 6.249], [0.424, 10.333, 3.526], [2.163, 2.51, 9.247], [6.365, 8.968, 1.209], [6.204, 4.009, 7.831], [10.793, 4.463, 4.246], [5.527, 3.386, 4.636], [0.028, 2.294, 1.586], [1.817, 7.464, 4.45], [0.55, 8.094, 10.51], [7.679, 8.905, 6.19], [9.329, 10.332, 1.127], [10.742, 8.947, 7.309], [4.14, 9.707, 9.43], [5.075, 9.576, 4.739], [7.779, 0.994, 6.758], [4.618, 1.124, 7.26], [2.947, 5.96, 9.64], [9.631, 3.484, 9.324], [4.163, 6.94, 6.637], [0.589, 5.834, 7.471], [0.234, 1.661, 6.53], [3.204, 4.231, 2.301], [2.313, 10.319, 6.203]], "O": [[8.047, 6.03, 1.809], [4.899, 2.615, 8.819], [7.144, 10.858, 1.654], [0.794, 10.711, 7.732], [4.118, 1.03, 1.775], [6.082, 2.345, 6.346], [3.366, 8.523, 5.461], [6.062, 5.217, 3.868], [7.425, 5.395, 6.918], [1.445, 7.358, 8.76], [0.025, 2.142, 8.557], [8.952, 10.167, 7.278], [10.041, 7.075, 6.733], [5.326, 7.077, 0.819], [2.049, 8.881, 2.826], [0.61, 10.122, 0.068], [0.686, 9.075, 5.352], [10.237, 5.328, 8.889], [4.01, 10.221, 7.488], [8.244, 8.675, 0.287], [9.005, 5.47, 4.414], [3.373, 9.412, 0.338], [2.649, 2.022, 7.162], [6.743, 10.584, 5.472], [3.282, 0.653, 9.9], [7.921, 2.759, 8.409], [0.615, 3.788, 5.97], [7.4, 8.041, 8.15], [4.226, 7.497, 8.701], [10.534, 6.837, 0.819], [2.153, 4.511, 8.346], [9.346, 1.663, 5.625], [5.901, 7.676, 5.736], [9.55, 3.189, 0.312], [6.043, 9.233, 10.155], [2.247, 6.817, 0.408], [1.151, 4.007, 2.301], [9.934, 8.644, 9.278], [3.955, 0.309, 5.075], [5.02, 8.896, 2.782], [5.164, 3.932, 1.604], [1.081, 1.662, 10.914], [3.477, 3.181, 4.183], [6.837, 2.201, 3.474], [1.214, 0.712, 4.957], [9.013, 0.192, 10.204], [4.702, 4.794, 6.396], [8.029, 7.927, 4.39], [10.071, 9.1, 2.627], [6.485, 2.28, 0.124], [7.734, 5.857, 9.836], [6.772, 0.15, 8.455], [9.694, 3.291, 2.97], [3.193, 6.244, 2.936], [9.923, 0.719, 2.533], [2.993, 3.852, 10.943], [1.588, 0.757, 2.375], [0.358, 6.342, 3.479], [2.224, 6.091, 6.049], [5.085, 5.133, 9.53]], "Sn": [[8.078, 9.61, 9.248], [2.404, 0.187, 0.626], [4.925, 3.47, 10.641]], "Zn": [[8.823, 6.743, 0.027], [0.932, 5.841, 1.593], [7.441, 1.422, 9.765], [8.774, 1.761, 3.786], [8.721, 6.387, 8.116], [8.789, 4.323, 1.6], [0.013, 0.313, 9.557], [2.896, 1.267, 3.773], [6.098, 5.701, 1.979]]}}, "structure_relaxed_by_dft": {"cubic_cell_side_angstrom": 11.0, "positions_angstrom": {"Hf": [[3.44, 7.905, 1.79], [6.02, 1.426, 1.841], [7.25, 6.13, 5.052]], "In": [[9.448, 7.149, 2.969], [6.044, 7.029, 9.674], [2.749, 3.948, 6.234], [0.427, 10.301, 3.525], [2.142, 2.517, 9.225], [6.378, 8.93, 1.24], [6.215, 4.011, 7.825], [10.742, 4.446, 4.24], [5.511, 3.361, 4.641], [0.023, 2.275, 1.596], [1.802, 7.454, 4.441], [0.541, 8.065, 10.495], [7.748, 8.869, 6.129], [9.326, 10.28, 1.113], [10.779, 8.892, 7.356], [4.138, 9.677, 9.397], [5.091, 9.567, 4.743], [7.767, 0.993, 6.752], [4.615, 1.127, 7.279], [2.93, 5.966, 9.596], [9.597, 3.512, 9.311], [4.165, 6.938, 6.61], [0.572, 5.808, 7.415], [0.232, 1.667, 6.526], [3.19, 4.197, 2.303], [2.321, 10.306, 6.188]], "O": [[7.978, 5.978, 1.747], [4.898, 2.619, 8.802], [7.14, 10.845, 1.623], [0.82, 10.692, 7.747], [4.106, 1.056, 1.725], [6.073, 2.336, 6.345], [3.37, 8.508, 5.43], [5.987, 5.207, 3.859], [7.447, 5.346, 6.861], [1.405, 7.408, 8.67], [0.018, 2.169, 8.538], [8.965, 10.136, 7.28], [9.992, 7.073, 6.684], [5.272, 7.061, 0.812], [2.036, 8.866, 2.818], [0.583, 10.093, 0.084], [0.687, 9.058, 5.369], [10.234, 5.357, 8.899], [4.021, 10.183, 7.454], [8.227, 8.599, 0.312], [8.943, 5.444, 4.33], [3.332, 9.378, 0.319], [2.643, 2.021, 7.148], [6.797, 10.56, 5.426], [3.293, 0.665, 9.86], [7.922, 2.741, 8.372], [0.597, 3.805, 5.982], [7.357, 8.014, 8.106], [4.204, 7.494, 8.672], [10.485, 6.786, 0.831], [2.136, 4.512, 8.329], [9.322, 1.69, 5.626], [5.913, 7.671, 5.72], [9.505, 3.153, 0.317], [6.034, 9.206, 10.147], [2.212, 6.81, 0.382], [1.144, 3.974, 2.316], [9.872, 8.568, 9.275], [3.972, 0.333, 5.066], [5.0, 8.883, 2.779], [5.151, 3.878, 1.621], [1.076, 1.661, 10.886], [3.457, 3.177, 4.192], [6.822, 2.206, 3.466], [1.206, 0.726, 4.952], [8.983, 0.177, 10.165], [4.7, 4.794, 6.41], [7.996, 7.904, 4.309], [10.067, 9.056, 2.612], [6.504, 2.314, 0.119], [7.681, 5.771, 9.756], [6.729, 0.148, 8.429], [9.657, 3.251, 2.975], [3.159, 6.216, 2.897], [9.896, 0.693, 2.538], [2.966, 3.836, 10.93], [1.589, 0.76, 2.375], [0.349, 6.322, 3.485], [2.223, 6.078, 6.027], [5.045, 5.128, 9.525]], "Sn": [[8.039, 9.573, 9.21], [2.403, 0.201, 0.622], [4.896, 3.456, 10.62]], "Zn": [[8.803, 6.658, 10.972], [0.938, 5.808, 1.605], [7.437, 1.416, 9.743], [8.74, 1.711, 3.788], [8.692, 6.384, 8.077], [8.705, 4.254, 1.628], [10.999, 0.334, 9.533], [2.879, 1.272, 3.776], [6.049, 5.669, 1.964]]}}, "run_times": ["r²SCAN response to a field in our DFT code, 4 runs (101 to 104 atoms): 30 to 35 s each on one H100."]}